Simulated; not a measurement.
{"formula": "Sm3Os4Ge13", "space_group": "Pm-3n", "property": "Mössbauer parameters", "of": {"nucleus": "189Os"}, "method": {"name": "r²SCAN", "program": "our DFT code", "known_error": "These runs use's own PAW data, which differ from the ground state's."}, "notes": ["The parameters are for atoms at rest. Velocities are for the γ ray of 36.2 keV. The coupling is eQVzz, for the ground level's tabulated quadrupole moment Q of +860 mb (Stone, IAEA, INDC(NDS)-0833, 2021).", "The isomer shift is against a source of ¹⁸⁹Ir, from the density at the nucleus by a straight line that is fitted to the measured shifts of 5 sites. So few sites, none of them in an alloy, make the known error itself unsure, and three of them are complex ions, which we calculated in salts of our own choice. We haven't compared this nucleus's calculated couplings with measured ones. Any hyperfine field from the 4f moments of Sm is left out.", "Spin–orbit coupling is left out, which can move the gradients at and beside Os. In our tests it moved some heavy elements' by next to nothing, and Bi's in Bi₂Se₃ by over half.", "The remaining notes are on the crystal's structure and ground state.", "Sm is calculated as trivalent, with its 4f electrons held in the core, so their moment and levels are left out. Its PAW file is pslibrary's, regenerated with an added f projector that was set by agreement with VASP.", "The ground state's values with spin–orbit coupling are our DFT code's without it, plus the changes that VASP finds in r²SCAN, since our DFT code can't add it with our PAW files that hold 4f electrons in the core."], "values": {"sites": {"Os": {"isomer_shift_mm_per_s": 0.34, "quadrupole_coupling_mm_per_s": 3.43, "Vzz_1e21_V_per_m2": 4.81, "asymmetry": 0, "Vzz_axis": "along ⟨111⟩"}}}, "structure": {"cell": {"a": 9.08}, "sites": [["Sm", "6c", 0.25, 0, 0.5], ["Os", "8e", 0.25, 0.25, 0.25], ["Ge", "2a", 0, 0, 0], ["Ge", "24k", 0, 0.1443, 0.2929]], "relaxed_in": "r²SCAN", "starting_structure": "a calculated one from the Materials Project"}, "ground_state": {"method": "r²SCAN", "program": "our DFT code", "energy_above_hull_meV_per_atom": 43, "magnetic_order_without_4f_moments": "none"}, "notes_on_the_results": {"notes": ["By Löwdin's projections in our DFT code, Os's d orbitals hold 7.22 electrons, and dxy + dx²−y² − (dxz + dyz)/2 − dz² is +0.17, with z along the axis of Vzz. These counts move charge from anions to cations, so they compare only between sites with like neighbours, and to about 0.03 electron. A positive imbalance makes Vzz more positive, but uneven p orbitals, which aren't counted, often outweigh it."]}, "run_times": {"this_property": ["Our DFT code, r²SCAN single point with electric field gradients (40 atoms, 128 k-points): 77 s on 4 vCPUs (Intel Xeon).", "Our DFT code, r²SCAN single point with electric field gradients on a coarser k-mesh as a check (40 atoms, 5×5×5 k-mesh): 2.9 min on 4 vCPUs (Intel Xeon).", "Our DFT code, r²SCAN single point (40 atoms, 128 k-points): 55 s on 16 vCPUs (Intel Xeon).", "Together these used 32 vCPU-minutes."]}}